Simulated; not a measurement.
{"formula": "In2Ta2NbSe6", "space_group": "R32", "property": "optical response and colour of a metal", "method": {"name": "r²SCAN", "program": "dft", "known_error": "In our tests on 21 metals, its reflectance near 633 nm missed the measured one by 4 percentage points in the median, but by 19 to 28 in copper, TiN and AuAl₂, and in an earlier test by 38 in VN."}, "notes": ["The spectrum is that of independent particles, without local fields or spin–orbit coupling. The free electrons' damping isn't calculated, but taken as 0.1 eV. The transitions between bands are smeared by 0.1 eV, and their lifetimes, which would smooth peaks and dips, are left out.", "A reflectance is a flat surface's at normal incidence, and the colour is that of its mirror reflection in daylight. They and ε are means over polarisations. The film is free-standing and has that mean ε, and the sunlight is AM1.5G. The sphere is far smaller than the wavelength, and a value for a range is a mean over photon energy. The dip is the lowest clear local minimum from 390 to 750 nm, and its place is only rough.", "Local fields would change ε most for light polarised perpendicular to its layers.", "The lowest plasmon is taken as the first energy at which ε₁ rises through zero with an ε₂ under 2, or under 5 if that zero is sharp. The strongest peak of energy loss can lie far higher."], "caution": "The crystal's structure or ground state is in some doubt; see the notes after the results.", "values": {"unscreened_plasma_energy_of_free_electrons_eV": 1.97, "least_unscreened_plasma_energy_over_polarisations_eV": 0.54, "polarisation_of_plasmon_and_onset": "across c", "lowest_plasmon_eV": 0.67, "interband_onset_eV": null, "width_of_clear_window_above_plasmon_eV": 0.43, "reflectance_percent": {"450 nm": 37, "550 nm": 36, "633 nm": 32, "650 nm": 32}, "permittivity_at_633_nm": {"ε1": 9.8, "ε2": 6.2}, "dip_in_reflectance": {"wavelength_nm": 650, "reflectance_percent": 32}, "interband_ε2": {"0.5 eV": 2.4, "0.75 eV": 0.93, "1 eV": 4.0, "1.25 eV": 4.4, "1.5 eV": 9.6, "2 eV": 6.0, "3 eV": 11, "5 eV": 9.8}, "colour_CIELAB": {"L*": 66, "a*": -5, "b*": -3, "C*": 5}, "sunlight_absorbed_by_an_opaque_piece_percent": 64, "daylight_through_a_10_nm_film_percent": 43, "width_of_hyperbolic_range_eV": 0.25, "absorption_of_a_small_sphere_in_water_um2_per_um3": {"400 to 700 nm": 8.6, "700 to 1350 nm": 3.2}, "mean_interband_ε2_from_800_to_2500_nm": 3.8}, "structure": {"cell": {"a": 6.052, "c": 25.683}, "sites": [["In", "6c", 0, 0, 0.1483], ["Ta", "6c", 0, 0, 0.3331], ["Nb", "3a", 0, 0, 0], ["Se", "18f", 0.0009, 0.3389, 0.0642]], "relaxed_in": "r²SCAN", "starting_structure": "a calculated one, made by putting other elements into a structure from the Materials Project or the Crystallography Open Database and relaxing it with the learned potential PET-OMat"}, "ground_state": {"method": "r²SCAN", "program": "dft", "energy_above_hull_meV_per_atom": 7, "magnetic_order": "none"}, "notes_on_the_results": {"notes": ["The free electrons' plasma energy is 1.97 eV (2.4 across c and 0.5 along c). The plasmon is given for light polarised across c, where the crystal conducts best. With the transitions between bands, the lowest plasmon lies at 0.67 eV, where that polarisation's ε₁ rises through zero and ε₂, with the free electrons' part, is 2.6. With such a loss a zero counts only if its width is under a fifth of its energy, and this one's width is 0.12 eV, which depends on the assumed damping. By axis, the lowest plasmons are: 0.67 eV across c and none under 8 eV along c.", "Up to 8 eV, the mean ε₂ of the transitions between bands has local peaks of 12 at 1.6 eV, 12 at 2.6 eV, 13 at 3.1 eV and 15 at 4.6 eV. For light polarised across c, the ε₂ of the transitions between bands is already over 1 at 0.3 eV, the lowest energy that is looked at, so no onset is given. But it falls under 1 higher up. Counting only energies below 5 eV, it stays there longest from 0.66 eV, and that stretch ends at 1.10 eV. It stays under 1 from the plasmon up to 1.10 eV, which is a clear window of 0.43 eV.", "At 633 nm, depending on the polarisation, it reflects 33% across c and 29% along c, a contrast of 4 points.", "Between 0.5 and 5 eV, a small sphere of it in water absorbs with its most prominent peak at 0.62 eV, where its cross-section for each volume is 11 μm² per μm³ and ε is −2.3 + 3.9i for the polarisation that absorbs most. By 5 eV that cross-section has risen further, to 47. The sphere's plasmon needs ε₁ near −3.5 and a small ε₂.", "From 0.3 eV, the lowest energy that is looked at, to 0.55 eV the crystal is hyperbolic: ε₁ is negative for one polarisation and positive for another, and in both larger in size than ε₂. The loss matters least at 0.33 eV, where ε is −35 + 18i across c and 10 + 4.6i along c. Its upper end is set by the negative ε₁, and just beyond it ε is −5.2 + 5.5i across c.", "The remaining notes are on the crystal's structure and ground state.", "The crystal's relaxation moved far from the starting structure."]}, "run_times": {"this_property": ["r²SCAN single point with independent-particle optics (11 atoms, 196 k-points, 172 bands, k·p interpolation between the k-points): 71 s on 4 vCPUs (AMD EPYC)."]}}